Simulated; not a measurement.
{"formula": "Na3MnRh2S6", "space_group": "C2/m", "property": "refractive index and optical absorption", "method": {"name": "r²SCAN by independent particles, moved to HSE06's gap, without excitons, local fields, phonons or spin–orbit coupling", "program": "dft", "known_error": "We have no test on magnets, and in our tests on 54 other crystals with direct gaps over 1.2 eV, it missed the refractive index measured below the gap by 3% on average."}, "notes": ["HSE06 can hold up moments and open a false gap in a compound that is really a metal, as many with one d electron or a mixed valence are.", "The onsets share the error of HSE06's gap. In our tests on 44 magnetic insulators of 3d metals, HSE06 missed the measured gap, mostly an edge of absorption, by 0.7 eV on average, and was usually too wide.", "The remaining notes are on the crystal's structure and ground state.", "r²SCAN can choose the wrong magnetic order, or give one to a crystal that really has none."], "caution": "Some of these results are doubtful; see the notes after them.", "values": {"refractive_index_at_long_wavelengths": 3.06, "electronic_permittivity": 9.37, "refractive_index_at_589_nm": 3.37, "refractive_index_at_589_nm_by_polarisation": {"at 40° from c": 2.19, "along b": 3.83, "at 22° from a": 3.84}, "birefringence_at_long_wavelengths": 0.681, "birefringence_at_589_nm": 1.649, "abbe_number": null, "onset_of_direct_absorption_at_1_per_μm_eV": 1.07, "onset_above_band_gap_eV": 0.08, "onset_of_direct_absorption_at_10_per_μm_eV": 1.1, "direct_absorption_at_589_nm_per_μm": 12, "efficiency_of_an_ideal_solar_cell_0.5_μm_thick_by_direct_absorption_percent": 22.5}, "structure": {"cell": {"a": 6.285, "b": 10.718, "c": 6.735, "beta": 108.7}, "sites": [["Na", "2a", 0, 0, 0], ["Na", "4g", 0, 0.3347, 0], ["Mn", "2d", 0, 0.5, 0.5], ["Rh", "4h", 0, 0.1666, 0.5], ["S", "4i", 0.2177, 0, 0.7056], ["S", "8j", 0.236, 0.3326, 0.6916]], "relaxed_in": "r²SCAN", "starting_structure": "a calculated one from the Alexandria database"}, "ground_state": {"method": "r²SCAN", "program": "dft", "energy_above_hull_meV_per_atom": 27, "magnetic_order": "antiferromagnetic"}, "notes_on_the_results": {"notes": ["Every transition is moved up by 0.72 eV, which makes the least direct gap 1.07 eV, as in HSE06. The band gap in HSE06 is 0.99 eV, and without phonons nothing is absorbed between the two.", "The transition across r²SCAN's least direct gap is weak: its Kane energy 2|p|²/m is 0.01 eV, as a mean over polarisations. The first transition at that point whose mean Kane energy is 1 eV or more lies 2.32 eV higher. But absorption is strong just above that gap, so the transition across the least direct gap doesn't describe the edge.", "Some polarisation reaches 1 per μm at 1.07 eV, but from 1.30 to 1.54 eV none does, and only at 1.63 eV do they all. The first polarisation lies along b and the last at 17° from c, 90° apart. In between, the strongest absorption falls back to 0.00 per μm, at 1.39 eV.", "Up to 8 eV, the mean ε₂, smoothed by 0.1 eV, has peaks of 4.6 at 1.8 eV, 9.8 at 3.4 eV and 5.2 at 6.9 eV.", "Light of 589 nm lies above the direct gap, so the index there is the real part of a complex one, which we haven't tested and which can change fast with the wavelength. The mean index rises by 0.4978 from 656 to 486 nm, for an Abbe number of 4.8, which doesn't count, since the crystal absorbs at or near those wavelengths.", "Sunlight (AM1.5G) offers 48.7 mA/cm² above the band gap of 0.99 eV, of which a film 500 nm thick on a mirror, with no reflection at its front, absorbs 35.3 by direct transitions. With only the radiative loss of a perfect absorber with that gap, a film's efficiency would be 22.5%. That is as uncertain as the absorption near the edge.", "The shift exceeds the gap that it corrects, so the strength of the absorption near the edge is uncertain. Where that absorption is strong, the index is uncertain too, even at long wavelengths. In a magnet one shift for all transitions is crude, and those within an ion's own shell, which colour many such crystals, are missing.", "A weaker band lies below the main absorption, and the onset at 1 per μm may be either's.", "The remaining notes are on the crystal's structure and ground state.", "Calculated moments can open a gap as narrow as this crystal's in one that is really a metal, as r²SCAN's do in TaSe₂, though a real gap may also be wider."]}, "run_times": {"this_property": ["HSE06 single point with band energies (24 atoms, 24 k-points, bands at 5 k-points, spin-polarised): 1.7 min on 16 vCPUs (Intel Xeon).", "HSE06 single point with band energies (24 atoms, 24 k-points, bands at 5 k-points, spin-polarised): 40 s on 32 vCPUs (Intel Xeon).", "PBEsol+U single point, 2 runs (24 atoms, 9 k-points, spin-polarised): 11 to 12 s each on 4 vCPUs (Intel Xeon).", "PBEsol+U search for the lowest filling of the orbitals (24 atoms, 9 k-points, spin-polarised, light settings): 18 s on 4 vCPUs (Intel Xeon).", "r²SCAN single point with independent-particle optics (24 atoms, 256 k-points, 228 bands, k·p interpolation between the k-points, spin-polarised): 5.5 min on 16 vCPUs (Intel Xeon).", "r²SCAN single point with independent-particle optics (24 atoms, 256 k-points, 1 k-point for the optics, 59 empty bands, spin-polarised): 2.6 min on 16 vCPUs (Intel Xeon).", "Together these used 3.0 vCPU-hours."]}}